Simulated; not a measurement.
{"formula": "Ba3AgSn3", "space_group": "C2/m", "property": "relaxed structure and formation energy", "method": {"name": "r²SCAN", "program": "dft", "known_error": "On alloys and other crystals with few anions or none in our tests, it missed measured formation enthalpies by 0.05 eV per atom and volumes by 1.5% on average. Its competing phases and elements may have used any of our builds. Put on one zero, their energies agreed within 0.13 meV per atom in nine of ten, but about one magnetic run in fifty ended in another state."}, "notes": ["A learned potential took the relaxation's first steps, and DFT finished it. No distortion of lower symmetry was looked for, except any that an order of spins or orbitals brings, so the crystal may be unstable against one.", "The values with spin–orbit coupling rest on a further run, with no atom moved. All the others leave it out.", "The hull is built from a list of measured and predicted phases of these elements, in the same method. Most of those were relaxed by a learned potential and then loosely by DFT, which in a few left the potential's cell as it was.", "In our tests the cohesive energies of 22 transition metals missed by 0.4 eV per atom on average, and a compound carries its elements' errors in proportion.", "The states at the Fermi level are averaged over about 0.1 eV.", "A label such as Ba1 counts that element's sites, in the structure's order.", "The formation energy is relative to bcc Ba, fcc Ag and grey Sn.", "Our list of phases has no other structure of this formula, so none was compared.", "r²SCAN puts grey tin, the reference for Sn, about 0.1 eV per atom too far below white tin, the metal (against the real difference in Mehl et al., arXiv:2010.07168). So a metal's formation energy can be about 0.1 eV too high for each Sn atom, as our fit to measured intermetallics also finds, with a wide scatter. That changes its energy above the hull only where elemental Sn is a competing phase."], "structure": {"cell": {"a": 12.57, "b": 5.137, "c": 16.887, "beta": 110.57}, "sites": [["Ba", "4i", 0.0328, 0, 0.2728], ["Ba", "4i", 0.1748, 0, 0.5793], ["Ba", "4i", 0.3183, 0, 0.8913], ["Ag", "4i", 0.3939, 0, 0.1206], ["Sn", "4i", 0.0702, 0, 0.9499], ["Sn", "4i", 0.3274, 0, 0.2702], ["Sn", "4i", 0.4649, 0, 0.575]], "relaxed_in": "r²SCAN", "before_relaxation": {"source": "a calculated one from the Alexandria database", "space_group": "C2/m", "cell": {"a": 12.516, "b": 5.186, "c": 16.91, "beta": 111.1}, "sites": [["Ba", "4i", 0.0261, 0, 0.2704], ["Ba", "4i", 0.1762, 0, 0.5794], ["Ba", "4i", 0.3262, 0, 0.8877], ["Ag", "4i", 0.3772, 0, 0.1135], ["Sn", "4i", 0.0813, 0, 0.9558], ["Sn", "4i", 0.3206, 0, 0.2691], ["Sn", "4i", 0.4654, 0, 0.5755]]}}, "values": {"formation_energy_eV_per_atom": -0.711, "energy_above_hull_meV_per_atom": 22, "cohesive_energy_eV_per_atom": 3.39, "band_gap_eV": 0.0, "states_at_fermi_level_per_eV_per_atom": 0.4, "unenhanced_sommerfeld_coefficient_mJ_per_K2_per_mol_of_atoms": 0.93, "density_g_per_cm3": 5.7, "volume_Å3_per_atom": 36.46, "magnetic_order": "none", "formation_energy_with_spin_orbit_eV_per_atom": -0.714, "band_gap_with_spin_orbit_eV": 0.0, "states_at_fermi_level_with_spin_orbit_per_eV_per_atom": 0.4, "dimensions_of_bonding": 3, "is_polar": false, "nearest_neighbours_Å": {"Sn–Sn": 2.84, "Ag–Sn": 2.93, "Ba–Sn": 3.52}, "neighbours": {"Ba1": "6 Sn (1 at 3.52, 4 at 3.63 and 1 at 3.72 Å), 2 Ag at 3.62 Å and 4 Ba (1 at 4.20, 1 at 4.31 and 2 at 4.46 Å)", "Ba2": "7 Sn at 3.62 to 3.67 Å and 6 Ba at 4.20 to 4.57 Å", "Ba3": "7 Sn at 3.59 to 3.92 Å and 4 Ag (1 at 3.65, 2 at 3.66 and 1 at 3.69 Å)", "Ag": "3 Sn at 2.93 Å and 6 Ba at 3.62 to 3.69 Å", "Sn1": "1 Sn at 2.84 Å, 2 Ag at 2.93 Å and 6 Ba at 3.52 to 3.92 Å", "Sn2": "1 Ag at 2.93 Å, 1 Sn at 2.98 Å (Ag–Sn–Sn 109°) and 7 Ba at 3.62 to 3.73 Å", "Sn3": "2 Sn at 2.96 and 2.98 Å (109° apart) and 7 Ba at 3.63 to 3.67 Å"}, "lowest_mixture_of_other_formulas": [{"formula": "BaSn", "space_group": "Cmcm", "share_of_atoms": 0.571, "formation_energy_eV_per_atom": -0.846, "structure_is_from": "the Materials Project"}, {"formula": "BaAgSn", "space_group": "Imm2", "share_of_atoms": 0.429, "formation_energy_eV_per_atom": -0.583, "structure_is_from": "OQMD"}], "energy_above_that_mixture_meV_per_atom": 22}, "notes_on_the_results": {"notes": ["No moments survive from a start with parallel spins."]}, "run_times": {"relaxation_and_ground_state": ["The learned potential PET-MAD, first guess at the structure, which DFT may not use (14 atoms): 17 s on 4 vCPUs (AMD EPYC).", "r²SCAN single point (14 atoms, 25 k-points, spin-polarised): 39 s on 4 vCPUs (AMD EPYC).", "r²SCAN single point, 2 runs (14 atoms, 80 k-points, light settings): 9 s and 13 s (spin-polarised) on 16 vCPUs (AMD EPYC).", "r²SCAN relaxation, 2 runs (14 atoms): 30 s (98 k-points, 7 steps) and 38 s (200 k-points, 5 steps) on 16 vCPUs (AMD EPYC).", "r²SCAN single point with band energies (14 atoms, 120 k-points, bands at 144 k-points): 47 s on 16 vCPUs (AMD EPYC).", "r²SCAN single point with density of states (14 atoms, 54 k-points, 432-point k-mesh for the density of states): 14 s on 16 vCPUs (AMD EPYC).", "r²SCAN+SOC single point with density of states (14 atoms, 54 k-points, 432-point k-mesh for the density of states): 72 s on 16 vCPUs (AMD EPYC).", "Together these used 63 vCPU-minutes."]}}